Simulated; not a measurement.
{"formula": "LiMn5I12", "space_group": "C2/m", "property": "relaxed structure and formation energy", "method": {"name": "r²SCAN+U+rVV10 (U = 1.7 eV on Mn)", "program": "our DFT code", "known_error": "On oxides and halides with a U in our tests, it missed measured formation enthalpies by 0.03 eV per atom and volumes by 2% on average. Its competing phases and elements may have used any of our builds. Put on one zero, their energies agreed within 0.13 meV per atom in nine of ten, but about one magnetic run in fifty ended in another state."}, "notes": ["A learned potential took the relaxation's first steps, and DFT finished it. No distortion of lower symmetry was looked for, except any that an order of spins or orbitals brings, so the crystal may be unstable against one.", "The values with spin–orbit coupling rest on a further run, with no atom moved and the spins started along c. All the others leave it out. In our tests on six compounds, our DFT code and VASP differed by 0.01 eV per atom on average in the coupling's effect on the formation energy.", "The hull is built from a list of measured and predicted phases of these elements, in the same method. Most of those were relaxed by a learned potential and then loosely by DFT, which in a few left the potential's cell as it was.", "The energies of the metals with a U, and of O₂, F₂ and Cl₂, each have a shift that is fitted to measured formation enthalpies.", "The states at the Fermi level are averaged over about 0.1 eV.", "A label such as Mn1 counts that element's sites, in the structure's order.", "The formation energy is relative to bcc Li, Mn's fitted energy and solid I₂.", "r²SCAN+U+rVV10 can choose the wrong magnetic order, or give one to a crystal that really has none."], "caution": "Some of these results are doubtful; see the notes after them.", "structure": {"cell": {"a": 7.12, "b": 12.335, "c": 13.913, "beta": 99.83}, "sites": [["Li", "2a", 0, 0, 0], ["Mn", "2d", 0, 0.5, 0.5], ["Mn", "4g", 0, 0.3333, 0], ["Mn", "4h", 0, 0.1665, 0.5], ["I", "4i", 0.1256, 0, 0.3771], ["I", "4i", 0.301, 0, 0.8784], ["I", "8j", 0.126, 0.3334, 0.3778], ["I", "8j", 0.2113, 0.1707, 0.1215]], "relaxed_in": "r²SCAN+U+rVV10 (U = 1.7 eV on Mn)", "before_relaxation": {"source": "a guess, made by putting other elements into another crystal's structure, and relaxing or resizing it with learned potentials", "space_group": "C2/m", "cell": {"a": 7.187, "b": 12.473, "c": 15.28, "beta": 90.04}, "sites": [["Li", "2a", 0, 0, 0], ["Mn", "2d", 0, 0.5, 0.5], ["Mn", "4g", 0, 0.3335, 0], ["Mn", "4h", 0, 0.1668, 0.5], ["I", "4i", 0.1665, 0, 0.3916], ["I", "4i", 0.3457, 0, 0.8925], ["I", "8j", 0.1665, 0.3333, 0.3914], ["I", "8j", 0.1744, 0.1733, 0.1073]]}}, "values": {"formation_energy_eV_per_atom": -0.838, "energy_above_hull_meV_per_atom": 21, "band_gap_eV": 0.0, "states_at_fermi_level_per_eV_per_atom": 0.44, "unenhanced_sommerfeld_coefficient_mJ_per_K2_per_mol_of_atoms": 1.03, "density_g_per_cm3": 4.98, "volume_Å3_per_atom": 33.45, "magnetic_order": "ferromagnetic", "kind_of_order_is_decided_in_this_method": false, "net_moment_μB_per_formula_unit": 24.0, "formation_energy_with_spin_orbit_eV_per_atom": -0.825, "band_gap_with_spin_orbit_eV": 0.0, "states_at_fermi_level_with_spin_orbit_per_eV_per_atom": 0.42, "dimensions_of_bonding": 2, "is_polar": false, "nearest_neighbours_Å": {"Mn–I": 2.88, "Li–I": 2.95}, "neighbours": {"Li": "6 I at 2.95 Å [LiI₆ octahedron]", "Mn1 and Mn3": "6 I at 2.90 to 2.91 Å [MnI₆ octahedron]", "Mn2": "6 I at 2.88 Å [MnI₆ octahedron]", "I1 and I3": "3 Mn at 2.90 to 2.91 Å", "I2 and I4": "2 Mn at 2.88 Å and 1 Li at 2.95 Å"}, "lowest_mixture_of_other_formulas": [{"formula": "MnI2", "space_group": "P-3m1", "share_of_atoms": 0.833, "formation_energy_eV_per_atom": -0.848, "structure_is_from": "the Materials Project"}, {"formula": "LiI", "space_group": "Fm-3m", "share_of_atoms": 0.111, "formation_energy_eV_per_atom": -1.365, "structure_is_from": "the Materials Project"}, {"formula": "I2", "share_of_atoms": 0.056}], "energy_above_that_mixture_meV_per_atom": 21}, "notes_on_the_results": {"notes": ["Through its 6 I, Li shares edges with 6 Mn. Through their 6 I, Mn1 and Mn3 each share edges with 6 Mn. Through its 6 I, Mn2 shares edges with 3 Li and 3 Mn.", "The strongest bonds, judged by their lengths, form layers, and the shortest contact between those is I–I at 4.22 Å.", "Another structure of this formula, one built by analogy with a form of NaMn₅I₁₂, in space group C2/m too, lies 5 meV per atom above the crystal, which counts as a tie, and its volume is about 2% larger.", "The magnetic order is undecided, since the lowest states are too close to rank with confidence.", "Occupations of the d shells' natural orbitals, out of 1 for each spin, with U = 1.7 eV on Mn: Mn1, majority 1.00 × 5 and minority 0.11 × 2, 0.02 × 3; Mn2, majority 1.00 × 3, 0.97 × 2 and minority 0.13 × 2, 0.02 × 3; Mn3, majority 1.00 × 5 and minority 0.11 × 2, 0.02 × 3.", "The electrons with a U may settle in several states, and this is the lowest that a search found in this cell.", "Its Fermi level lies about 0.2 eV below a gap of about 2.5 eV, with 1 hole between them for every 18 atoms.", "The crystal comes out as a metal with its U, which suits insulators: a U favours moments, and an order of charges or orbitals that would open a gap can be missed."]}, "run_times": {"relaxation_and_ground_state": ["The learned potential PET-OMat, first guess at the structure, which DFT may not use (18 atoms): 9 s on 4 vCPUs (AMD EPYC).", "Our DFT code, r²SCAN+U+rVV10 single point, 38 runs (spin-polarised): from 11 s (18 atoms, 30 k-points, light settings) to 91 s (72 atoms, 8 k-points, light settings) on 16 vCPUs (Intel Xeon), summing to 19 min.", "Our DFT code, r²SCAN+U+rVV10 single point, 2 runs (18 atoms, 12 k-points, spin-polarised, light settings): 41 to 44 s each on 4 vCPUs (Intel Xeon).", "Our DFT code, r²SCAN+U+rVV10 search for the lowest filling of the orbitals, 2 runs (18 atoms, 4 k-points, spin-polarised, light settings): 72 s to 1.7 min each on 4 vCPUs (Intel Xeon).", "Our DFT code, r²SCAN+U+rVV10 relaxation, 6 runs (spin-polarised): from 46 s (18 atoms, 75 k-points, 2 steps) to 4.9 min (36 atoms, 80 k-points, 4 steps) on 16 vCPUs (Intel Xeon), summing to 15 min.", "Our DFT code, r²SCAN+U+rVV10 single point with band energies, 3 runs (18 atoms, 160 k-points, spin-polarised): from 2.1 min (bands at 81 k-points) to 3.5 min (bands at 151 k-points) on 16 vCPUs (Intel Xeon), summing to 7.8 min.", "Our DFT code, r²SCAN+U+rVV10 single point with density of states (18 atoms, 32 k-points, 256-point k-mesh for the density of states, spin-polarised): 78 s on 16 vCPUs (Intel Xeon).", "Our DFT code, r²SCAN+U+rVV10+SOC single point with density of states (18 atoms, 32 k-points, 256-point k-mesh for the density of states): 3.7 min on 16 vCPUs (Intel Xeon).", "Together these used 13 vCPU-hours."]}}